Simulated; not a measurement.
{"formula": "Na2NiPtO4", "space_group": "P2/m", "property": "Bader charges", "method": {"name": "r²SCAN+U (U = 2.4 eV on Ni), with Bader's analysis of the density", "program": "our DFT code", "known_error": "In our tests on over 100 crystals, our DFT code's and VASP's mean charges of an element differed by 0.01 e in the median, and by about 0.3 e at most, in perchlorates, where our DFT code's match a calculation with all the electrons."}, "notes": ["Sites are numbered by element in the order of the structure's list, and are given only where an element's atoms differ by 0.05 e or more.", "A Bader charge is not an oxidation state: in a salt it's usually smaller, and in an alloy it also counts how the atoms share the space.", "Our own script averages the atoms' charges, and gives any maximum of the density on a bond between two like atoms of a non-metal or metalloid to those atoms.", "The values leave out spin–orbit coupling.", "The remaining notes are on the crystal's structure and ground state.", "In our tests on oxides of divalent Mn or Ni, the gap in r²SCAN with a U was mostly too narrow, by up to 1.8 eV.", "r²SCAN+U can choose the wrong magnetic order, or give one to a crystal that really has none."], "values": {"mean_charges_e": {"Na": 0.87, "Ni": 1.27, "Pt": 1.51, "O": -1.13}, "charges_of_unlike_sites_e": {"O1": -1.2, "O2": -1.06}, "mean_basin_volumes_Å3": {"Na": 7.5, "Ni": 9.2, "Pt": 12.9, "O": 12.2}}, "structure": {"cell": {"a": 5.363, "b": 3.091, "c": 5.487, "beta": 109.02}, "sites": [["Na", "1a", 0, 0, 0], ["Na", "1e", 0.5, 0.5, 0], ["Ni", "1f", 0, 0.5, 0.5], ["Pt", "1g", 0.5, 0, 0.5], ["O", "2m", 0.2407, 0, 0.7043], ["O", "2n", 0.2776, 0.5, 0.2999]], "relaxed_in": "r²SCAN+U (U = 2.4 eV on Ni)", "starting_structure": "a calculated one from the Alexandria database"}, "ground_state": {"method": "r²SCAN+U", "program": "our DFT code", "energy_above_hull_meV_per_atom": 0, "magnetic_order": "antiferromagnetic"}, "run_times": {"this_property": ["Our DFT code, r²SCAN+U single point with Bader charges (16 atoms, 216 k-points, spin-polarised): 37 s on 16 vCPUs (Intel Xeon)."]}}